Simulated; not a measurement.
{"formula": "SnIrSe4", "space_group": "C2/m", "property": "electric field gradients and quadrupole couplings", "method": {"name": "r²SCAN+rVV10", "program": "dft", "known_error": "These runs use's own PAW data, which differ from the ground state's."}, "notes": ["The gradients are for atoms at rest. Vzz is the tensor's principal value of largest size. A coupling is the size of eQVzz/h, for the isotope's tabulated quadrupole moment Q (Stone, IAEA, INDC(NDS)-0833, 2021). A site's number counts its element's sites in the structure's order.", "Spin–orbit coupling is left out, which can move the gradients at and beside Sn and Ir. In our tests it moved some heavy elements' by next to nothing, and Bi's in Bi₂Se₃ by over half."], "caution": "Some of these results are doubtful; see the notes after them.", "values": {"sites": {"Sn": {"Vzz_1e21_V_per_m2": -7.62, "asymmetry": 0.5}, "Ir": {"Vzz_1e21_V_per_m2": -10.3, "asymmetry": 0.14, "Vzz_axis": "at 29° to its shortest bond (to Se)", "isotope": "191Ir", "quadrupole_coupling_size_MHz": 204, "highest_NQR_line_MHz": 102}, "Se1": {"Vzz_1e21_V_per_m2": -5.33, "asymmetry": 0.49}, "Se2": {"Vzz_1e21_V_per_m2": -8.85, "asymmetry": 0.15}}}, "structure": {"cell": {"a": 11.545, "b": 3.707, "c": 6.658, "beta": 102.52}, "sites": [["Sn", "2a", 0, 0, 0], ["Ir", "2d", 0, 0.5, 0.5], ["Se", "4i", 0.1198, 0, 0.3964], ["Se", "4i", 0.369, 0, 0.1523]], "relaxed_in": "r²SCAN+rVV10", "starting_structure": "a calculated one from the Alexandria database"}, "ground_state": {"method": "r²SCAN+rVV10", "program": "dft", "energy_above_hull_meV_per_atom": 45, "magnetic_order": "none"}, "notes_on_the_results": {"notes": ["By Löwdin's projections in the DFT code, Ir's d orbitals hold 7.86 electrons, and dxy + dx²−y² − (dxz + dyz)/2 − dz² is −0.08, with z along the axis of Vzz. These counts move charge from anions to cations, so they compare only between sites with like neighbours, and to about 0.03 electron. A positive imbalance makes Vzz more positive, but uneven p orbitals, which aren't counted, often outweigh it.", "The gradient at Ir is less sure than the known error says.", "At Sn, Se1 and Se2, a coarser mesh of k-points may change the gradient by up to a quarter, or by 0.04 × 10²¹ V/m² where it is small."]}, "run_times": {"this_property": ["r²SCAN+rVV10 single point with electric field gradients (6 atoms, 3,240 k-points): 80 s on 16 vCPUs (Intel Xeon).", "r²SCAN+rVV10 single point with electric field gradients on a coarser k-mesh as a check (6 atoms, 1,536 k-points): 2.4 min on 4 vCPUs (Intel Xeon).", "r²SCAN+rVV10 single point (6 atoms, 756 k-points): 14 s on 16 vCPUs (AMD EPYC).", "Together these used 35 vCPU-minutes."]}}